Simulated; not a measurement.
{"film": "amorphous In–Ga oxide (In:Ga = 1:1)", "defect": "one added H", "series": "Added H atoms in amorphous In–Ga oxide (In:Ga = 1:1), from site to site", "method": "Plane-wave PAW DFT in our DFT code, at the one k-point (¼, ¼, ¼) and at the film's own fixed lattice. r²SCAN found the structures, with the middle of a smooth cutoff at 330 eV in the searches and then at 540 eV. HSE06, DD-PBE0 and HISS are single points at those structures, at 510 eV. DD-PBE0 has 1/ε∞ = 0.275 of exact exchange, by the film's calculated ε∞, and HISS is a double range-separated hybrid. An even number of electrons was relaxed without spin, and then tested for a lower magnetic state in r²SCAN, but in the hybrids only at saddles with a narrow gap. \"HSE06, relaxed\" is no single point, but has each structure converged again in HSE06. At each charge DFT relaxed starting structures about the site, and for a full shell that stayed there a learned potential proposed more. The lowest form at the site was taken, which needn't be the lowest in the cell. Where hops were searched, it then settled, step by step, into any lower minimum that it reaches with its electrons kept, either over less than 0.2 eV or, if that minimum is no hop away, by a way no higher than its lowest hop. Values are for the settled form unless they say otherwise. H was searched throughout one sphere, of radius 3.5 Å about an O, so its forms lie at different places. At +1 it's a hydroxyl. At −1 it was searched as H⁻ on metal, and separately as a hydroxyl beside two electrons that metals trap within 4.2 Å of the H, and a level takes the lower of those in each method unless it says otherwise. That second search mostly began by drawing two metals together as the O between them made way. It had no learned potential, hops or settling, so how fast its form arises is unknown, and charge 0 wasn't started from it. A formation energy has the Fermi level at the conduction edge, counts O from ½O₂ and H from ½H₂ at rest, and has Kumagai and Oba's correction for a charge's images. A level (q/q′) is the Fermi level at which those charges tie. Levels are counted from the same method's conduction edge in the perfect cell, with its atoms at rest, so a negative one is in the gap and a positive one in the band. That edge is at Γ, from a 2×2×2 mesh. Electrons that spread over more than a quarter of the atoms are the band's, and give no value. Atoms' shares and charges, lengths and harmonic wavenumbers are r²SCAN's. A free energy adds the ideal gas and three modes for each atom that comes or goes, and no other change in the film's vibrations or edges. To see whether the glass itself had relaxed, each full shell's form was undone, with any missing O put back in the best of up to 25 holes. A form one hop away wasn't, and may include such a gain. It's the end of one of the lowest few hops, and others may end lower. In, Ga and Zn count as bonded to O within 2.65, 2.35 and 2.5 Å, and to H within 2.45, 2.2 and 2.25. A bond to O is broken or made if it passes that by 0.15 Å on both sides. Coordinates are in Å from the O, the vacant site, the H or the middle of two H.", "film's_making": "The film is modelled by 8 cubic, periodic and stoichiometric cells of 180 atoms, with no surface and no hydrogen of their own. A learned potential cooled each from a melt, at 10 K/ps from 1,900 to 700 K, at no pressure. r²SCAN relaxed the cells to zero pressure, though a cube keeps a shear stress of about 1 GPa, and aged them: it put a vacancy (neutral, and +2) or a proton at each O, or a hydride beside each metal atom, relaxed, undid that and relaxed again, and kept any form that was over 0.04 eV lower with no O–O or metal–metal bond. A wider search can still find lower ones. A sputtered or ALD film isn't made so, and its structure may differ.", "known_errors": "At 34 sites r²SCAN's search was repeated with twice the effort and another seed. Of their 60 forms, 49 kept their energy within 0.05 eV. Seven came out lower, by up to 0.4 eV (about 30% of r²SCAN's gap), and four higher, by up to 0.75. Forms in five compositions were relaxed again in cells eight times as large, in r²SCAN at the lower cutoff and with no new search. Some bare vacancies then gave their electrons to the band, and fell by 0.4 to 1.5 eV (30% of r²SCAN's gap or more), so the small cell can hold forms that a film wouldn't. They were all three neutral ones whose filled level lay within 0.3 eV of the conduction edge, three of 13 from there to 0.7, and seven of nine at +1 within 0.6, but none of 13 deeper forms. With electrons kept at the defect, 39 levels moved by 0.05 eV (root mean square; 4% of that gap), and 81 formation energies by 0.06, but 20 others, in which more than five atoms move over 0.5 Å, by 0.18 (15%). At the same structures, 16 r²SCAN levels differed in VASP by 0.04 eV, and 40 formation energies by 0.07 (root mean squares; 3 and 5% of the gap). From each method's conduction edge, 29 levels lay on average 0.57 eV higher in r²SCAN than in the RPA with G₀W₀'s edge, and 0.40 higher in HSE06 (19 and 14% of G₀W₀'s gap). DD-PBE0's and HISS's differed from the RPA's by 2 and 5% of it (root mean squares), though their gaps are 17% wider. Those tests were made before the hydroxyl was searched at −1. With about twice the starts its energy stayed within 0.05 eV at 17 of 24 sites, fell at six, by up to 0.3 eV (about 25% of r²SCAN's gap), and rose at one, by 0.4. A site then also starts from the whole cell's other minima, which lowered about one in eight, by a median of 0.3 eV and up to 1.2. Others may be missed by as much. In cells eight times as large, 20 forms with two electrons trapped beside one H were relaxed again too. Five of the nine whose filled level lay over r²SCAN's conduction edge or within 0.3 eV of it gave them to the band, but none of 11 deeper ones. With their electrons kept, their levels moved by 0.05 eV (root mean square; 3% of r²SCAN's gap). With the hydroxyl, 13 r²SCAN levels differed in VASP by 0.02 eV (2% of the gap), and 11 lay on average 0.57 eV over the RPA's, HSE06's 0.36 over, DD-PBE0's 0.04 under and HISS's 0.06 over (19, 12, 1 and 2% of G₀W₀'s gap). The correction for images puts its whole charge at the H, which by a model of two point charges lowers its level by about 0.02 eV.", "lab_check": "We found no measured thermodynamic level or formation energy of this defect in an amorphous film, so those and their trends with composition are unchecked. r²SCAN and HSE06 make H a shallow donor in crystalline ZnO, In₂O₃ and β-Ga₂O₃, as H or muonium is observed to be, while DD-PBE0 and HISS put its (+1/−1) level 0.3 eV under β-Ga₂O₃'s conduction edge. In dense amorphous InGaZnO₄ each method makes the lowest H⁺ stabler than the lowest H⁻ up to the conduction edge, in all eight cells, and in HSE06 no neutral atom was stable at any of 58 sites, as measured carriers and muons imply. A hydroxyl beside two trapped electrons, which was searched after that check, is stabler than the cell's lowest H⁺ at the edge in one of them in DD-PBE0 and HISS, and in none in r²SCAN or HSE06. With no bar set, H⁻'s filled level there (at the 50 or so sites where it stood out from the valence band) was on average 27% shallower in HSE06 than a measured state that grows with H but may be OH's, and 3 to 6% deeper in HISS and DD-PBE0. Five of hydrogen's harmonic wavenumbers in crystalline ZnO and In₂O₃ were 5.3% from measured ones in r²SCAN (root mean square, with the stretches' anharmonicity taken out), which just misses our bar of 5%. HSE06's gap of amorphous InGaZnO₄ is 21% under measured ones, and DD-PBE0's and HISS's are 8 to 9% over.", "cell": {"atoms": "In36 Ga36 O108", "side_Å": 13.16, "film's_density_g/cm³": 6.02}, "site": "cell 8, site 169, an O that was chosen at random, apart from its cell's others", "cell's_gap_eV": {"r²SCAN": 1.48, "HSE06": 2.55, "DD-PBE0": 3.5, "HISS": 3.57, "HSE06, relaxed": 2.63}, "calculated_static_permittivity_in_the_correction": 12.9, "charges": [{"charge": "+1", "starting_structures": "53, of which 14 went to another place or bonding", "hydrogen_is": "a hydroxyl", "hydrogen": [{"nearest_O_Å": 1.11, "next_O_Å": 1.26, "between_those_O_Å": 2.37, "nearest_O's_metals": "Ga at 1.83 Å (4 O), In at 2.16 Å (6 O), In at 2.26 Å (7 O)", "Bader_charge_e": 0.63}], "from_the_chosen_site_Å": 1.64, "film's_change": {"furthest_move": "Ga by 0.62 Å", "move_over_0.5_Å": "1 Ga and 1 O", "bonds_broken": "1 Ga–O"}, "atoms_within_3.5_Å_xyz": "H 0.00 0.00 0.00; O 1.02 -0.36 0.26; O -1.11 0.44 -0.38; Ga 0.89 -1.37 1.79; Ga -0.53 1.97 -1.39; O 1.19 1.36 -1.78; In -2.13 0.11 1.40; In 1.82 -0.79 -1.70; O -0.36 -0.29 2.58; In 2.04 1.65 0.41; In -1.69 -1.06 -1.88; O 0.26 2.95 0.14; O -2.52 -1.79 0.39; O 0.10 -1.94 -2.54; O -1.50 0.89 -2.85; O 1.30 2.00 2.48; O 0.14 -3.02 1.66; O 3.44 0.13 -0.39", "H's_wavenumbers_cm⁻¹": [1520, 1334, 1299], "formation_energy_eV": {"r²SCAN": -0.81, "HSE06": -0.61, "DD-PBE0": -0.21, "HISS": -0.2, "HSE06, relaxed": -0.58}, "of_which_the_images'_correction_in_r²SCAN_eV": 0.1, "to_add_for_a_free_energy_eV": {"for its H, against 0.05 bar of H₂": {"100 °C": 0.38}}}, {"charge": "0", "searched_without": "any start from the hydroxyl beside trapped electrons, which with one electron may be a form too, and the lowest", "starting_structures": "2, of which 2 gave electrons to the conduction band", "no_form": "r²SCAN found none here, and the hybrids weren't tried."}, {"charge": "−1", "searched_as": "H⁻ on metal", "starting_structures": "45, of which 11 went to another place or bonding and 13 gave electrons to the conduction band", "hydrogen_is": "H on metal", "hydrogen": [{"nearest_O_Å": 2.234, "its_metals": "Ga at 1.55 Å (4 O), In at 2.02 Å (6 O)", "Bader_charge_e": -0.42}], "from_the_chosen_site_Å": 3.08, "film's_change": {"furthest_move": "O by 1.17 Å", "move_over_0.5_Å": "1 O", "bonds_broken": "1 Ga–O", "bonds_made": "1 Ga–O"}, "atoms_within_3.5_Å_xyz": "H 0.00 0.00 0.00; Ga -0.16 0.76 -1.33; In -0.74 -0.80 1.70; O 1.38 -1.32 1.16; O -2.06 0.67 1.02; O 1.17 -0.44 -2.14; O -0.88 -2.45 0.24; O 0.04 2.56 -0.58; In 2.64 -0.67 -0.54; O -2.05 0.83 -1.79; O 2.62 1.49 -0.12; Ga -3.04 0.10 -0.45", "H's_wavenumbers_cm⁻¹": [2070, 906, 509], "highest_filled_Kohn–Sham_level_with_over_8%_on_H,_where_near_or_over_the_valence_edge_eV": {"r²SCAN": -1.21, "HSE06": -2.09, "DD-PBE0": -3.0, "HISS": -2.93, "HSE06, relaxed": -2.16}, "formation_energy_eV": {"r²SCAN": 1.48, "HSE06": 1.39, "DD-PBE0": 0.99, "HISS": 1.07, "HSE06, relaxed": 1.36}, "of_which_the_images'_correction_in_r²SCAN_eV": 0.1, "to_add_for_a_free_energy_eV": {"for its H, against 0.05 bar of H₂": {"100 °C": 0.33, "250 °C": 0.45}}}, {"charge": "−1", "searched_as": "a hydroxyl beside two trapped electrons", "starting_structures": "95, of which 48 gave electrons to the conduction band, 5 went to another place or bonding and 3 trapped their charge elsewhere in the film. The structure given was relaxed from a minimum of another search in this cell", "hydrogen_is": "a hydroxyl", "hydrogen": [{"nearest_O_Å": 0.97, "next_O_Å": 2.38, "between_those_O_Å": 2.77, "nearest_O's_metals": "In at 2.18 Å (6 O), In at 2.30 Å (6 O)", "Bader_charge_e": 0.54}], "trapped_electrons": {"of_the_highest_filled_level": "Ga with 3 O has 22% (and gains 0.57 e), In with 4 O has 19% (and gains 0.54 e)", "closest_of_those_metals": "Ga–In at 2.58 Å, against 3.10 in the perfect film"}, "from_the_chosen_site_Å": 3.49, "film's_change": {"furthest_move": "O by 1.34 Å", "move_over_0.5_Å": "1 O", "bonds_broken": "1 In–O", "bonds_made": "2 In–O"}, "atoms_within_3.5_Å_xyz": "H 0.00 0.00 0.00; O 0.48 -0.75 -0.39; O -0.65 -0.83 2.13; O 1.42 1.82 -0.60; In 0.61 0.15 -2.37; In 1.30 -1.43 1.65; O -1.38 0.73 -2.13; O -0.85 2.05 1.49; Ga -2.16 -1.15 1.14; Ga 0.02 2.87 0.02; O -2.02 -2.20 -0.40; O 1.65 0.68 2.48; Ga -0.61 -2.63 -1.58; Ga -2.56 1.95 0.77; O -3.24 0.27 0.64; In 2.95 1.33 0.84; In -0.35 1.08 3.21; O 3.18 -0.92 0.88", "H's_wavenumbers_cm⁻¹": [3662, 991, 565], "trapped_electrons'_Kohn–Sham_level_eV": {"r²SCAN": -0.71, "HSE06": -1.35, "DD-PBE0": -2.21, "HISS": -1.96, "HSE06, relaxed": -1.45}, "formation_energy_eV": {"r²SCAN": 1.14, "HSE06": 0.91, "DD-PBE0": 0.51, "HISS": 0.56, "HSE06, relaxed": 0.88}, "of_which_the_images'_correction_in_r²SCAN_eV": 0.09, "to_add_for_a_free_energy_eV": {"for its H, against 0.05 bar of H₂": {"100 °C": 0.44}}, "relaxed_at_+1,_in_r²SCAN_at_the_lower_cutoff": {"over_the_form_given_at_+1_eV": 0.61, "film's_furthest_atom_from_its_first_place_Å": 0.59}}], "level_(+1/−1)_from_the_conduction_edge_eV": {"r²SCAN": 0.97, "HSE06": 0.76, "DD-PBE0": 0.36, "HISS": 0.38, "HSE06, relaxed": 0.73}, "that_level_with_each_form_at_−1_eV": {"searched as H⁻ on metal": {"r²SCAN": 1.15, "HSE06": 1.0, "DD-PBE0": 0.6, "HISS": 0.63, "HSE06, relaxed": 0.97}, "searched as a hydroxyl beside two trapped electrons": {"r²SCAN": 0.97, "HSE06": 0.76, "DD-PBE0": 0.36, "HISS": 0.38, "HSE06, relaxed": 0.73}}, "stable_charge_at_the_conduction_edge,_before_any_hop": {"r²SCAN": "+1", "HSE06": "+1", "DD-PBE0": "+1", "HISS": "+1", "HSE06, relaxed": "+1"}, "those_methods_agree_on_it": true, "note_on_the_runs": "A run of rough relaxations has up to four, with the time of all and the steps of the longest.", "run_times": ["rough r²SCAN relaxations of a search, in our DFT code, 31 runs (180 to 181 atoms): 45 to 560 s each on 8 vCPUs (AMD EPYC, Intel Xeon).", "relaxations with a learned potential, and not DFT, 2 runs (181 atoms): 8 s each on one shared H100.", "r²SCAN relaxation and single point, in our DFT code, 3 runs (181 atoms): 221 to 281 s each on 8 vCPUs (AMD EPYC).", "single points in HSE06, DD-PBE0, HISS, with the search for lower states, in our DFT code, 3 runs (180 to 181 atoms): 45 to 46 s each on one H200.", "HSE06 relaxation and single point, in our DFT code, 3 runs (180 to 181 atoms): 25 to 30 s each on one H200.", "r²SCAN force constants by finite differences, in our DFT code, 3 runs (181 atoms): 276 to 621 s each on 8 vCPUs (AMD EPYC, Intel Xeon).", "the molecule H₂ in each method, in our DFT code (2 atoms): 149 s on 8 vCPUs (AMD EPYC).", "rough r²SCAN relaxations of a search, in our DFT code, 27 runs (180 to 181 atoms): 141 to 3,414 s each on 4 vCPUs (AMD EPYC, Intel Xeon).", "single points in HSE06, DD-PBE0, HISS, with the search for lower states, in our DFT code (181 atoms): 44 s on one H100.", "HSE06 relaxation and single point, in our DFT code (181 atoms): 35 s on one H100.", "r²SCAN relaxation and single point, in our DFT code (180 atoms): 12 s on one H200.", "single points in r²SCAN, HSE06, DD-PBE0, HISS, with the search for lower states, in our DFT code (180 atoms): 130 s on one H200.", "single points in HSE06, with the search for lower states, in our DFT code (180 atoms): 44 s on one H200."]}